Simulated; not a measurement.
{"formula": "TiFePd6", "space_group": "P4/mmm", "property": "relaxed structure and formation energy", "method": {"name": "r²SCAN", "program": "dft", "known_error": "On magnetic metals in our tests, it missed measured formation enthalpies by 0.08 eV per atom and volumes by 2% on average. Its competing phases and elements may have used any of our builds. Put on one zero, their energies agreed within 0.13 meV per atom in nine of ten, but about one magnetic run in fifty ended in another state."}, "notes": ["A learned potential took the relaxation's first steps, and DFT finished it. No distortion of lower symmetry was looked for, except any that an order of spins or orbitals brings, so the crystal may be unstable against one.", "The hull is built from a list of measured and predicted phases of these elements, in the same method. Most of those were relaxed by a learned potential and then loosely by DFT, which in a few left the potential's cell as it was.", "In our tests the cohesive energies of 22 transition metals missed by 0.4 eV per atom on average, and a compound carries its elements' errors in proportion.", "The states at the Fermi level are averaged over about 0.1 eV.", "A label such as Pd1 counts that element's sites, in the structure's order.", "The formation energy is relative to ω-Ti (lower in r²SCAN than its usual form), ferromagnetic bcc Fe and fcc Pd (ferromagnetic in r²SCAN, unlike the real metal; the moments lower that metal by about 10 meV per Pd atom).", "Our list of phases has no other structure of this formula, so none was compared.", "r²SCAN puts the magnetic metals Cr, Fe and Co too low in energy beside many of their compounds, so one that has been made can seem unstable, most of all where that element is among its competing phases. In our tests, the formation energies of CoSb, Co₂P, Zr₂Co, HfCo₂, FeGe, FeSi and Cr₃Si lay about 0.1 to 0.2 eV per atom above measured ones, but those of Pt's alloys with Cr or Fe (CrPt₃, FePt, FePt₃ and Fe₃Pt) lay about as far below.", "r²SCAN can give a metal moments that are too large, or that the real one lacks, and can choose the wrong order."], "structure": {"cell": {"a": 3.88, "c": 7.752}, "sites": [["Ti", "1a", 0, 0, 0], ["Fe", "1b", 0, 0, 0.5], ["Pd", "1c", 0.5, 0.5, 0], ["Pd", "1d", 0.5, 0.5, 0.5], ["Pd", "4i", 0, 0.5, 0.2499]], "relaxed_in": "r²SCAN", "before_relaxation": {"source": "a calculated one, made by putting other elements into a structure from the Materials Project or the Crystallography Open Database and relaxing it with the learned potential PET-OMat", "space_group": "P4/mmm", "cell": {"a": 3.917, "c": 7.768}, "sites": [["Ti", "1a", 0, 0, 0], ["Fe", "1b", 0, 0, 0.5], ["Pd", "1c", 0.5, 0.5, 0], ["Pd", "1d", 0.5, 0.5, 0.5], ["Pd", "4i", 0, 0.5, 0.2498]]}}, "values": {"formation_energy_eV_per_atom": -0.413, "energy_above_hull_meV_per_atom": 1, "cohesive_energy_eV_per_atom": 4.66, "band_gap_eV": 0.0, "states_at_fermi_level_per_eV_per_atom": 0.37, "unenhanced_sommerfeld_coefficient_mJ_per_K2_per_mol_of_atoms": 0.88, "density_g_per_cm3": 10.56, "volume_Å3_per_atom": 14.59, "magnetic_order": "ferromagnetic", "kind_of_order_is_decided_in_this_method": true, "net_moment_μB_per_formula_unit": 4.61, "dimensions_of_bonding": 3, "is_polar": false, "nearest_neighbours_Å": {"Fe–Pd": 2.74, "Pd–Pd": 2.74, "Ti–Pd": 2.74}, "neighbours": {"Ti": "12 Pd at 2.74 Å [cuboctahedron]", "Fe": "12 Pd at 2.74 Å [cuboctahedron]", "Pd1": "8 Pd at 2.74 Å and 4 Ti at 2.74 Å [cuboctahedron]", "Pd2": "8 Pd at 2.74 Å and 4 Fe at 2.74 Å [cuboctahedron]", "Pd3": "2 Ti at 2.74 Å, 8 Pd at 2.74 Å and 2 Fe at 2.74 Å [cuboctahedron]"}, "shortest_distances_of_other_pairs_Å": {"Ti–Fe": 3.88, "Ti–Ti": 3.88, "Fe–Fe": 3.88}, "lowest_mixture_of_other_formulas": [{"formula": "Ti2FePd9", "space_group": "P4/mmm", "share_of_atoms": 0.75, "formation_energy_eV_per_atom": -0.5, "structure_is_from": "Alexandria"}, {"formula": "Fe2Pd7", "space_group": "Fmmm", "share_of_atoms": 0.188, "formation_energy_eV_per_atom": -0.157, "structure_is_by_analogy": true}, {"formula": "FePd2", "space_group": "I4/mmm", "share_of_atoms": 0.062, "formation_energy_eV_per_atom": -0.161, "structure_is_from": "Alexandria"}], "energy_above_that_mixture_meV_per_atom": 1}, "notes_on_the_results": {"notes": ["The relaxed crystal is itself among the listed phases, one from Alexandria."]}, "run_times": {"relaxation_and_ground_state": ["r²SCAN single point, 13 runs: from 5 s (8 atoms, 294 k-points, spin-polarised, light settings) to 69 s (16 atoms, 400 k-points, spin-polarised) on 4 vCPUs, summing to 6.6 min.", "r²SCAN single point, 2 runs (spin-polarised, light settings): 9 s (16 atoms, 150 k-points) and 48 s (32 atoms, 96 k-points) on 16 vCPUs (AMD EPYC).", "r²SCAN relaxation (8 atoms, 300 k-points, spin-polarised, 4 steps): 28 s on 4 vCPUs (Intel Xeon 6975P-C).", "r²SCAN relaxation (16 atoms, 160 k-points, spin-polarised, 4 steps): 4 s on one H100 GPU.", "r²SCAN single point with band energies (8 atoms, 800 k-points, bands at 175 k-points, spin-polarised): 15 s on 16 vCPUs (AMD EPYC).", "Together these used 47 vCPU-minutes and 4 s of an H100."]}}